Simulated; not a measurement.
{"kind": "the pinning of a ferroelectric domain wall by a point defect", "material": "Hf₀.₅Zr₀.₅O₂ (ordered, in planes that alternate along c)", "phase": "the polar orthorhombic phase (Pca2₁), with its long axis a, its polar and spacer layers of oxygen stacked along b, and its polar axis c. Its non-polar parent is taken as the cubic fluorite", "condition": "on its own relaxed lattice", "wall": "180° wall on (010), with the tetragonal pattern kept and the polar layers in register", "domains": "B is A under the operation (−a,b,−c) about a cation's site of the cubic fluorite. The tetragonal pattern is the oxygen columns' alternating shift along a.", "route": "As the wall moves, each oxygen stays within its own tetrahedron of cations.", "defect": "a proton bound to O, with a charge of +1", "site": "at (0.25, 0.75, 0.25) of the non-polar parent's cell. The oxygen's site has 3 cation neighbours in A and 3 in B", "method": "Plane-wave PAW DFT at 0 K, with no applied field and no zero-point energy, in our DFT code, whose builds are named with the runs below. The main method is r²SCAN+rVV10, on whose forces the structures were relaxed. The periodic cell has 216 sites and two walls, and is 45 Å long. Its vectors are held at the clean cell's, midway through a step. The defect repeats every 7.3 Å along the wall, one to 53 Å², and every energy is for that area. A uniform background balances its charge, with no correction. Its images make a charged sheet, whose field can attract a wall that is more polarisable than a domain. One wall was put at 4 places, 5.0 Å apart. At each, the defect began on its own site, wherever the switching had carried that, and its diffusion wasn't searched. Deep in a domain the defect lies 12.7 Å or more from either wall. Each time DFT relaxed it, the learned potential PET-MAD then relaxed 11 shaken copies, and DFT tried the lowest other forms that it found, and those from the wall's other places, if any. PET-MAD also relaxed up to 12 starts each time with one nearby oxygen moved by about 1 Å. DFT tried up to three low forms from those, and any like forms from the other places, short of a hop, which lowered none of the structures. Switching carries the defect along, and a wall that leaves it behind wasn't calculated. A wall's stated distance leaves out any slide or lean of under a fifth of a step. At its lowest place, the host's moves and any empty site count from a clean cell whose wall lies only about there, which can shift them by 0.1 Å or more. A climbing elastic band joins each place to the next. It began on the clean wall's path, and on another too where PET-MAD found a lower one from other orders of the moving rows. The values in r²SCAN, PBEsol, LDA and HSE06 are single points on the main method's structures, stretched to each one's own lattice, which tend to agree better than separate relaxations would. At this wall the LDA can favour the form halfway through a step, where it usually has no point. So its barriers, which count from a band's ends, can lie far under its highest climbs, as they did by 21 to 69% in three alloys that are rich in Zr. Our DFT code's energies are on a shifted 2×2×1 k-mesh, at a cutoff of 540 eV (510 in HSE06). Its search for lower electronic states was on for each of those points, which were closed shells, without spin.", "numerical_checks": "For 55 cases in AlN, GaN and ZnO, a cell of 1.5 or 2 times the area, with longer columns, changed 54 bindings by 0.012 eV on average (7% of their mean size, and 0.15 eV at most, though some under 0.04 eV rose by half or more), and one by 0.22 eV, or 46% (GaN's N vacancy with a charge of +3, which took another form in the wider cell). But the barrier through the defect, less the clean wall's, fell in 46 of the 47 that have one, on average by about 100% of its mean size, and in nine enough to change its sign. For three defects in PbTiO₃, at 2.25 times the area, those two changes were 27% and 87%. For six at HfO₂'s Pbca wall, at twice the area, they were 7% and 104%, and for a charged vacancy the second changed sign. At another of HfO₂'s (010) walls three bindings fell by 8 to 38%, most for a charged vacancy that had held the wall partway through a step. So barriers, and such bindings, hold only for the cell that is named. Other walls of fluorites, and the niobates, hadn't been compared so. In 16 cases VASP's bindings on the same structures differed by 4% on average. Three times as many shaken copies changed none of 15 defects in AlN, HfO₂ and PbTiO₃ by over 1 meV, but shakes can miss a lower form altogether. Only fluorites can have had such starts, and the method says if they did. ", "series": ["The 180° wall on (010), with the tetragonal pattern kept and the polar layers in register, moving so that each oxygen stays within its own tetrahedron of cations, in Hf₀.₅Zr₀.₅O₂ (ordered, in planes that alternate along c), on its own relaxed lattice, with a defect at (0.25, 0.75, 0.25) of the non-polar parent's cell, in a supercell of 216 sites, changing the defect", "The 180° wall on (010), with the tetragonal pattern kept and the polar layers in register, moving so that each oxygen stays within its own tetrahedron of cations, with a proton bound to O, with a charge of +1, at (0.25, 0.75, 0.25) of the non-polar parent's cell, in a supercell of 216 sites, changing the crystal"], "lab_check": "No measured wall energy, barrier or binding energy was found for HfO₂ or ZrO₂, so these values are unchecked. Of the first twelve 180° walls calculated in Hf₀.₅Zr₀.₅O₂, the main method's lowest is the one that is locally Pbca, which is the one that has been imaged (PMC8814215). That is a weak test, since earlier calculations agree. A preprint's line scans find more La at two of HfO₂'s walls than in the domains (arXiv:2603.15041), and our mark, set beforehand, was that La paired with a vacancy binds by over 0.05 eV at more than half of the walls. It does so at four of the six that were calculated, one of them by only 0.07 eV, and the other two give no binding, since the vacancy hops. That too is weak, as it tests only a sign, and our rule for telling a hop was settled after those runs.", "doubts": ["Some of these results are doubtful; see the notes after them."], "frame": "The wall lies in the xy plane, with the domain A above it and B below, and a step moves it upwards, so that B grows. From the non-polar parent, A's cations are shifted against its anions towards +x, and B's towards −x, and at a 90° wall both towards +z as well. A row is a line of atoms along x.", "meanings": "The binding energy is how far the lowest of the wall's places lies below the defect deep in the domain that it prefers. It's about zero or negative for a defect that repels the wall. It's counted from the named site, and another may be far lower even in a domain.", "energy_deep_in_B_less_that_deep_in_A_eV": {"r²SCAN+rVV10": 0.025, "r²SCAN": 0.022, "PBEsol": 0.019, "LDA": 0.023, "HSE06": 0.013}, "clean_wall's_barrier_eV": {"r²SCAN+rVV10": 0.141, "r²SCAN": 0.158, "PBEsol": 0.127, "LDA": 0.08, "HSE06": 0.145}, "as_the_wall_passes": {"states": ["defect deep in A", "wall 7.6 Å below the proton's anion", "top of band 1", "wall 2.5 Å below the proton's anion", "top of band 2, after a hop", "wall 2.5 Å above the proton's anion", "top of band 3", "wall 7.5 Å above the proton's anion", "defect deep in B"], "energies_eV": {"r²SCAN+rVV10": [0.0, 0.004, 0.193, 0.07, 0.372, 0.079, 0.206, 0.034, 0.025], "r²SCAN": [0.0, 0.003, 0.201, 0.064, 0.361, 0.078, 0.209, 0.032, 0.022], "PBEsol": [0.0, 0.003, 0.177, 0.06, 0.316, 0.07, 0.19, 0.027, 0.019], "LDA": [0.0, 0.003, 0.145, 0.071, 0.298, 0.068, 0.161, 0.029, 0.023], "HSE06": [0.0, 0.001, 0.184, 0.054, 0.332, 0.071, 0.192, 0.022, 0.013]}}, "in_r²SCAN+rVV10": {"clean_wall_energy_mJ_per_m2": 368, "single_domain": {"lattice_Å": {"a": 5.251, "b": 5.039, "c": 5.063}, "change_of_polarisation_as_the_wall_passes_by_Berry_phases_µC_per_cm2": 107.8}, "deep_in_A": {"a proton bound to O": {"distances_to_the_nearest_counter_ions_Å": [0.97, 1.95], "Bader_charge": 0.57}, "furthest_move_of_a_host_atom": "Hf, by 0.18 Å"}, "deep_in_B": {"a proton bound to O": {"distances_to_the_nearest_counter_ions_Å": [0.97, 1.95], "Bader_charge": 0.57}, "furthest_move_of_a_host_atom": "Zr, by 0.19 Å"}, "at_the_lowest_of_the_wall's_places": {"a proton bound to O": {"distances_to_the_nearest_counter_ions_Å": [0.97, 1.96], "Bader_charge": 0.57}, "furthest_move_of_a_host_atom": "Hf, by 0.18 Å"}}, "from_the_last_filled_level_to_the_first_empty_one_on_the_k-mesh_deep_in_A_deep_in_B_and_at_the_lowest_place_eV": {"about": "The charged sheet bends the bands across this cell, which can narrow these by 1 eV or more, and in a squat cell its images can widen them. So they're neither the crystal's gap nor a lone defect's level.", "r²SCAN+rVV10": [4.07, 4.06, 4.07], "HSE06": [5.13, 5.12, 5.12], "with_the_walls_and_no_defect": {"r²SCAN+rVV10": 4.5, "HSE06": 5.62}}, "structure_in_r²SCAN+rVV10": {"about": "The atoms within 3.9 Å of the defect at the lowest of the wall's places, in Å from it.", "atoms": ["H 0.000 0.000 0.000", "O 0.299 -0.736 -0.564", "O 0.944 1.061 1.346", "O 0.358 1.789 -1.290", "Zr 2.351 -0.270 0.463", "O -1.556 1.286 1.366", "Hf -0.351 0.113 -2.440", "O 0.985 -1.538 1.729", "O -2.132 0.580 -1.310", "O -1.537 -1.336 1.768", "Hf -0.319 -2.640 0.465", "Hf -0.292 2.693 0.412", "Hf -0.292 0.033 2.793", "Zr -2.841 -0.277 0.399", "O -2.135 -2.065 -0.563", "O 2.934 0.587 -1.272", "O 2.911 -2.033 -0.560", "O 0.397 -3.391 -1.255", "O 0.916 -1.476 -3.232", "O -1.605 -1.287 -3.305"]}, "notes_on_the_results": {"doubts": ["In 1 of the 9 states, which are marked below, the proton has left the named anion. Their energies include that hop, so no binding, barrier or difference between the domains is given that would rest on them.", "Band 2 has more humps than its images resolve, so a lower form or path may have been missed.", "Band 2 passes a form that lies at least 152 meV below both its ends (34% of its height), which the values leave out.", "Band 2 has a well on its way. Between its images the highest climbs, upwards and downwards, are 0.39 and 0.45 eV in r²SCAN+rVV10, while the other values count only its top and its ends."]}, "run_times": ["r²SCAN+rVV10 relaxation of the unit cell in our DFT code, with starts or steps proposed by the learned potential PET-MAD, and its Berry phases (12 atoms): 55 s on 8 vCPUs (AMD EPYC).", "r²SCAN+rVV10 relaxations and elastic bands of a clean wall in our DFT code, with starts or steps proposed by the learned potential PET-MAD (108 atoms): 3,581 s on 8 vCPUs (AMD EPYC).", "r²SCAN+rVV10 single points in our DFT code, with a search for lower electronic states (108 atoms): 784 s on 8 vCPUs (AMD EPYC).", "r²SCAN+rVV10 relaxations and elastic bands of the clean wall in the defect's cell, in our DFT code, with starts or steps proposed by the learned potential PET-MAD (216 atoms): 1,965 s on 32 vCPUs (AMD EPYC).", "r²SCAN+rVV10 relaxations of the defect with the wall at one place, in our DFT code, with starts or steps proposed by the learned potential PET-MAD, 6 runs (217 atoms): 427 to 575 s each on 16 vCPUs (AMD EPYC).", "r²SCAN+rVV10 relaxations in our DFT code, where the defect's forms at the wall's places differed, from each other's: 5 s on 16 vCPUs (AMD EPYC).", "a search by the learned potential PET-MAD for forms of the defect with one anion moved far, and r²SCAN+rVV10 relaxations in our DFT code of any low ones, 6 runs: 152 to 181 s each on 16 vCPUs (AMD EPYC, Intel Xeon).", "r²SCAN+rVV10 elastic bands of one step of the wall, in our DFT code, with starts or steps proposed by the learned potential PET-MAD, 3 runs (217 atoms): 1,392 to 2,480 s each on 16 vCPUs (AMD EPYC).", "r²SCAN+rVV10 single points in our DFT code, with a search for lower electronic states, 2 runs (216 to 217 atoms): 1,004 to 2,509 s each on 16 vCPUs (AMD EPYC).", "r²SCAN relaxation of the unit cell in our DFT code, with starts or steps proposed by the learned potential PET-MAD, and its Berry phases (12 atoms): 61 s on 8 vCPUs (AMD EPYC).", "r²SCAN single points in our DFT code, with a search for lower electronic states, 2 runs (216 to 217 atoms): 987 to 2,395 s each on 16 vCPUs (AMD EPYC).", "PBEsol relaxation of the unit cell in our DFT code, with starts or steps proposed by the learned potential PET-MAD, and its Berry phases (12 atoms): 62 s on 8 vCPUs (AMD EPYC).", "PBEsol single points in our DFT code, with a search for lower electronic states, 2 runs (216 to 217 atoms): 329 to 674 s each on 16 vCPUs (AMD EPYC, Intel Xeon).", "LDA relaxation of the unit cell in our DFT code, with starts or steps proposed by the learned potential PET-MAD, and its Berry phases (12 atoms): 55 s on 8 vCPUs (AMD EPYC).", "LDA single points in our DFT code, with a search for lower electronic states, 2 runs (216 to 217 atoms): 239 to 566 s each on 16 vCPUs (AMD EPYC).", "HSE06 relaxation of the unit cell in our DFT code, with starts or steps proposed by the learned potential PET-MAD (12 atoms): 60 s on 8 vCPUs (AMD EPYC).", "HSE06 single points in our DFT code, with a search for lower electronic states, 2 runs (216 to 217 atoms): 147 to 248 s each on one H200."]}